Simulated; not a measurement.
{"title": "HF splitting its H–F bond, from starts over AlF₂ and O, on fluorinated α-Al₂O₃(0001), with 5.1 terminal F and 5.1 bridging F per nm²", "sort": "a cation's further halogenation", "process": "chemical etching, by neutral molecules or atoms in a vacuum, with no ions, light or solvent", "equation": "*AlF₂ + HF(g) → *AlF₂–F + H (on 1 O)", "notation": "A star marks an atom that is bound to the rest of the solid, a dot a dangling bond, and (g) one molecule or atom in the gas. A cation is written with every halogen that touches it, shared ones included, and without its other anions, so that isn't its valence.", "surface": "fluorinated α-Al₂O₃(0001), with 5.1 terminal F and 5.1 bridging F per nm².", "molecules": ["HF, hydrogen fluoride"], "series": [{"series": "A molecule parts over two of the surface's atoms (the proton's relay: none; the surface: fluorinated α-Al₂O₃(0001), with 5.1 terminal F and 5.1 bridging F per nm²; the site: 1; the cation's halogens: F₂; the atoms to which its halves are drawn: Al and O)", "what_changes": "the etchant", "here": "HF"}, {"series": "A molecule parts over two of the surface's atoms (the etchant: HF; the surface: fluorinated α-Al₂O₃(0001), with 5.1 terminal F and 5.1 bridging F per nm²; the site: 1; the cation's halogens: F₂; the atoms to which its halves are drawn: Al and O)", "what_changes": "the proton's relay", "here": "none"}, {"series": "A molecule parts over two of the surface's atoms (the etchant: HF; the proton's relay: none; the cation's halogens: F₂; the atoms to which its halves are drawn: a cation and O)", "what_changes": "the surface and its site", "here": "fluorinated α-Al₂O₃(0001), with 5.1 terminal F and 5.1 bridging F per nm²; site 1, Al and O"}], "method": {"slab": "The slab was cut from the bulk crystal, with 4 Al–O₃–Al layers, of which the lowest is held. Some of the top layer's O were each exchanged for two F, at places that were sought with the learned potential PET-MAD and ranked in r²SCAN+rVV10. Its back has the same ending, which is held too. For this record DFT relaxed all but the 42 held atoms of the slab's 154 (Al₅₆O₇₀F₂₈), in a periodic cell of 12.58 by 12.58 Å at 120° (1.37 nm²) that is 25 Å high. The cell's sides and the held atoms' places were set beforehand, with our DFT code, another plane-wave PAW code.", "dft": "Plane-wave PAW DFT in VASP 6.6.1, with a cutoff of 500 eV, the Γ point alone, Gaussian smearing of 0.01 eV and a dipole correction. Each gas is one molecule in a box, at the same cutoff. The PAW datasets are VASP's Al, F_GW_new, H_GW and O_GW_new, whose projectors are applied in real space on slabs. Structures were converged on r²SCAN+rVV10's own forces, to 0.03 eV/Å unless a doubt says otherwise, by our optimiser, in which a learned potential only chooses the next point. Each energy is then a single point from a fresh start, with its total moment held at a whole number. Where a closed shell on a slab had orbitals that polarise easily, or a narrow gap, a start with opposed moments was tried too, and a triplet if that won, if the gap was narrow or, in r²SCAN+rVV10, if one atom had filled and empty levels close together. A molecule with a small gap was tried at other total moments. Other methods began from r²SCAN+rVV10's moments, and on a slab kept an open shell's total. The lowest state is given, and that search can miss a lower one. The values in HSE06-D3(BJ), rev-vdW-DF2 and RPBE are such single points on r²SCAN+rVV10's structures, and not those methods' own minima or saddles. RPBE has no dispersion term, so can put a state that dispersion binds, as it does a large adsorbed molecule, far too high. Short launches in RPBE start each run, seed its spins, and print the charges of r²SCAN+rVV10's orbitals, which they then hold still. Their energies and forces, of which VASP can warn, aren't used. HSE06's exact exchange is on VASP's coarser grid (PRECFOCK = Fast), which by an estimate puts about 1% of such cases off by 0.02 to 0.05 eV, or over 10% of a small value.", "search": "Paths were searched with the potential PET-MAD (PET-MAD-S 1.6, learned from r²SCAN without spin), with D3(BJ) added. From 2 choices of reacting atoms it relaxed 112 poses with the bonds half made, tried to climb from 16 of them to saddles, and drove the bonds from 10 other starts, and found 25 paths, repeats included. 2 of the lowest paths were then tried in DFT. The record gives one that runs downhill from the gas if there is one, and otherwise the lowest, preferring those without side reactions. Each saddle has a negative curvature in DFT, and was followed down on both sides. A lower path, or another reaction altogether, may exist. Any barrier between the gas and the path's start wasn't searched for in DFT. Beside those counts, a second search from 33 new starts, with another learned potential, offered DFT two further paths. The path that is given came from it.", "zero_point_terms": "They are harmonic, from the vibrations of 9 atoms at and around the reacting bonds, with all the others held. DFT's are from central differences of 0.03 Å, which soften the turning of an X–H, so that a free H₂'s or HF's reads up to about 200i cm⁻¹. "}, "known_errors": ["This sort of step hasn't been checked against measurements. Where 17 saddles from the same search were set against experiments, mostly for small molecules on silicon and metals, r²SCAN+rVV10's energy from the gas was off by 0.38 eV on average (70% of their mean size), and too low in 16. These checks, and any counts of repeated searches, are from calculations in our DFT code, another code. The quickest 26 of 28 steps that were searched afresh in both codes had the same sort of outcome, though in one a search found only a part of the path. Their r²SCAN+rVV10 barriers and other energies differed by a mean 0.018 eV (under 2%), and by at most 0.05 eV but for two reaction energies (0.13 and 0.28 eV), whose searches probably found different products. The other 2 weren't compared.", "In a random 44 steps with a whole barrier, a harder search from another seed moved that by a mean 0.04 eV (3%), and lowered no highest saddle by over 0.05 eV, but in two it found only a barrier 0.3 or 0.5 eV (5 or 48%) higher. Of eight with a partial or stray path, it lowered one by 1.05 eV (75% of those barriers' mean). Of 11 with no barrier, it gave a saddle in one. ", "Energies are electronic ones, extrapolated to no smearing, with no zero-point, thermal or entropy terms and no spin–orbit coupling. They hold for this slab and coverage, and the slab's size wasn't varied for this case."], "doubts": ["Some of these results are doubtful; see the notes after them."], "reacting_bonds": {"mechanism_searched": "The molecule's F goes to Al. Its H is drawn towards O, but may end elsewhere.", "site_and_mechanism": "over two bonded atoms", "bonds_to_form": ["Al141–F155"], "bonds_to_break": ["F155–H156"], "pairs_that_the_search_drew_together": ["O133–H156"], "bonds_free_to_break_or_stay": ["Al141–O133"]}, "outcome": "One saddle was found on the path. The reacting atom loses a halogen on the way, so the path doesn't end in the named product.", "values": [{"quantity": "barrier, on a path to another product", "definition": "The energy of the saddle less that of the adsorbed complex. The path itself starts 0.42 eV above the latter, and no barrier between those two was calculated.", "eV": {"r²SCAN+rVV10": 0.7, "HSE06-D3(BJ)": 0.68, "rev-vdW-DF2": 0.65, "RPBE": 0.57}, "agreement": "The slab's 3 methods with dispersion span 0.05 eV, or 7% of r²SCAN+rVV10's value.", "zero_point_term_to_add_eV": {"r²SCAN+rVV10": -0.02}}, {"quantity": "saddle's energy from the gas, on a path to another product", "definition": "The energy of the saddle less that of the reactants apart. It's negative where the saddle lies below the gas's level.", "eV": {"r²SCAN+rVV10": -0.22, "HSE06-D3(BJ)": -0.06, "rev-vdW-DF2": -0.1, "RPBE": 0.32}, "agreement": "The slab's 3 methods with dispersion agree on the sign, and span 0.16 eV, or 73% of r²SCAN+rVV10's value. RPBE, without dispersion, has the opposite sign to r²SCAN+rVV10.", "zero_point_term_to_add_eV": {"r²SCAN+rVV10": 0.05}}, {"quantity": "reverse barrier, with further reactions", "definition": "The energy of the saddle less that of the path's end. It isn't that of the equation as written, since other bonds have changed too (in the path's end, F134–Al141 parted).", "eV": {"r²SCAN+rVV10": 0.29, "HSE06-D3(BJ)": 0.27, "rev-vdW-DF2": 0.28, "RPBE": 0.25}, "agreement": "The slab's 3 methods with dispersion span 0.02 eV, or 7% of r²SCAN+rVV10's value.", "zero_point_term_to_add_eV": {"r²SCAN+rVV10": -0.07}}, {"quantity": "adsorption energy", "definition": "The energy of the adsorbed complex less that of the reactants apart. It's negative where the gas binds, before it reacts. Only places near the reacting sites were searched.", "eV": {"r²SCAN+rVV10": -0.92, "HSE06-D3(BJ)": -0.74, "rev-vdW-DF2": -0.74, "RPBE": -0.25}, "agreement": "The slab's 3 methods with dispersion agree on the sign, and span 0.18 eV, or 20% of r²SCAN+rVV10's value. RPBE, without dispersion, has the same sign as r²SCAN+rVV10.", "zero_point_term_to_add_eV": {"r²SCAN+rVV10": 0.07}}, {"quantity": "reaction energy, with further reactions", "definition": "The energy of the path's end less that of the reactants apart. It's negative where the step releases energy. The product is the minimum in which this path ends, and may not be the lowest. It isn't that of the equation as written, since other bonds have changed too (in the path's end, F134–Al141 parted).", "eV": {"r²SCAN+rVV10": -0.51, "HSE06-D3(BJ)": -0.33, "rev-vdW-DF2": -0.37, "RPBE": 0.07}, "agreement": "The slab's 3 methods with dispersion agree on the sign, and span 0.18 eV, or 35% of r²SCAN+rVV10's value. RPBE, without dispersion, has the opposite sign to r²SCAN+rVV10.", "zero_point_term_to_add_eV": {"r²SCAN+rVV10": 0.12}}, {"quantity": "reaction energy to the lowest product found", "definition": "The energy of the same bond's splitting, to the lowest product of a separate search over sites and conformers, which a learned potential proposed and DFT relaxed. No path to that product was calculated. This case's series take this value. Its route or site: over two bonded atoms. In it O121 is bonded to H156, Al117 and Al106; Al141 is bonded to F148, F155, O133 and F134; F155 is bonded to Al141; H156 is bonded to O121. The lowest product also has O121–Al141 parted, which its energy includes.", "eV": {"r²SCAN+rVV10": -0.79, "HSE06-D3(BJ)": -0.66, "rev-vdW-DF2": -0.64, "RPBE": -0.28}, "agreement": "The slab's 3 methods with dispersion agree on the sign, and span 0.15 eV, or 19% of r²SCAN+rVV10's value. RPBE, without dispersion, has the same sign as r²SCAN+rVV10."}], "states": {"about": "All of these are r²SCAN+rVV10's, unless a key names another method. An atom's number is its place in the cell, and a bonded neighbour is any atom within about 1.3 times the sum of the covalent radii, which at a saddle can be a mere contact. Energies count from the surface before the step, with any arriving gas far away. An imaginary wavenumber is from DFT's curvature along a direction that the optimiser's model gave, so its size is roughly a lower limit. Stiff vibrations are the harmonic ones above 1300 cm⁻¹, of the atoms around the reacting bonds alone. A slab's gap and edges are those of the whole thin slab at its k-points, surface states and underside included, so they aren't the material's own. Where a molecule has no bound empty level, its LUMO is a state of its box. The dipole is the whole cell's, and is positive where its positive end is on top. Bader's charges are from VASP's smooth valence density, in basins that critic2 found, and in tests lay up to 0.23 e from those of our DFT code (about 6% of Si's, and 10% of H's). ", "in_order": [{"state": "the surface before the step", "is": "a minimum", "lengths_Å": {"Al141–O133": 1.75}, "bonded_neighbours_Å": {"O133": "Al141 1.75, Al119 1.78, Al111 1.88", "Al141": "F148 1.63, F134 1.87, O133 1.75, O121 1.75"}, "bader_charges_e": {"O133": -1.64, "Al141": 2.5}, "gap_eV": {"r²SCAN+rVV10": 6.53, "HSE06-D3(BJ)": 7.61}, "band_edges_from_the_vacuum_eV": {"r²SCAN+rVV10": {"highest_filled": -10.28, "lowest_empty": -3.75}, "HSE06-D3(BJ)": {"highest_filled": -11.19, "lowest_empty": -3.59}}, "dipole_e_Å": -0.01}, {"state": "the arriving gas", "is": "a molecule of HF", "lengths_Å": {"F155–H156": 0.92}, "stiff_vibrations_per_cm": [4055], "bonded_neighbours_Å": {"F155": "H156 0.92", "H156": "F155 0.92"}, "bader_charges_e": {"F155": -0.77, "H156": 0.77}, "homo_lumo_gap_eV": {"r²SCAN+rVV10": 9.72, "HSE06-D3(BJ)": 10.73}}, {"state": "the adsorbed complex", "is": "a minimum off the path, the lowest that was found with the gas whole, which may lie at another site", "energy_eV": -0.92, "lengths_Å": {"F155–H156": 1.0, "F155–Al141": 1.88, "H156–F149": 1.38}, "stiff_vibrations_per_cm": [2568], "bonded_neighbours_Å": {"Al141": "F148 1.64, F155 1.88, F134 2.39, O121 1.77, O133 1.77", "F149": "Al143 1.69", "F155": "H156 1.00, Al141 1.88", "H156": "F155 1.00"}, "bader_charges_e": {"Al141": 2.51, "F149": -0.81, "F155": -0.83, "H156": 0.8, "sum over the atoms from the gas": -0.03}, "gap_eV": {"r²SCAN+rVV10": 6.47, "HSE06-D3(BJ)": 7.55}, "dipole_e_Å": 0.42, "other_bonds_since_the_reactants": "F134–Al141 parted"}, {"state": "the path's start", "is": "a minimum", "energy_eV": -0.5, "lengths_Å": {"Al141–F155": 3.38, "F155–H156": 0.94, "O133–H156": 4.36, "Al141–O133": 1.75}}, {"state": "the saddle", "is": "a saddle", "energy_eV": -0.22, "lengths_Å": {"Al141–F155": 2.04, "F155–H156": 0.95, "O133–H156": 2.8, "Al141–O133": 1.77}, "angles_deg": {"H156–F155–Al141": 120, "O133–Al141–F155": 93}, "imaginary_wavenumber_per_cm": 280, "stiff_vibrations_per_cm": [3571], "bonded_neighbours_Å": {"O133": "Al141 1.77, Al119 1.77, Al111 1.88", "Al141": "F148 1.65, F134 2.02, F155 2.04, O133 1.77, O121 1.80", "F155": "H156 0.95, Al141 2.04", "H156": "F155 0.95"}, "bader_charges_e": {"O133": -1.64, "Al141": 2.52, "F155": -0.82, "H156": 0.8, "sum over the atoms from the gas": -0.02}, "gap_eV": {"r²SCAN+rVV10": 6.12, "HSE06-D3(BJ)": 7.26}, "dipole_e_Å": 0.08}, {"state": "the path's end", "is": "a minimum", "energy_eV": -0.51, "lengths_Å": {"Al141–F155": 1.71, "F155–H156": 1.57, "O133–H156": 2.33, "Al141–O133": 1.79}, "stiff_vibrations_per_cm": [2615], "bonded_neighbours_Å": {"O133": "Al119 1.76, Al141 1.79, Al111 1.83", "Al141": "F148 1.65, F155 1.71, O133 1.79, O121 1.82", "F155": "Al141 1.71", "H156": "O124 1.03"}, "bader_charges_e": {"O133": -1.64, "Al141": 2.51, "F155": -0.83, "H156": 0.7, "sum over the atoms from the gas": -0.12}, "gap_eV": {"r²SCAN+rVV10": 6.21, "HSE06-D3(BJ)": 7.33}, "dipole_e_Å": -0.05, "other_bonds_since_the_reactants": "O124–H156 formed, and F134–Al141 parted"}]}, "structures": {"about": "Positions in Å of the reacting groups and the atoms that hold them, with the vacuum along +z. The minima and saddles are r²SCAN+rVV10's. The slab is periodic in its plane, so two bonded atoms may be printed a cell apart.", "the path's start": "Al111 6.33 3.68 13.56; Al119 7.97 1.56 13.88; O121 10.45 3.53 14.72; O124 5.97 5.09 14.70; O133 7.66 3.08 14.75; F134 8.65 5.67 14.78; Al141 8.96 3.98 15.51; F148 8.99 4.14 17.13; F155 7.38 6.53 17.07; H156 6.49 6.39 17.34", "the saddle": "Al111 6.34 3.67 13.56; Al119 7.97 1.56 13.89; O121 10.41 3.56 14.68; O124 5.97 5.09 14.72; O133 7.65 3.07 14.76; F134 8.68 5.67 14.77; Al141 8.94 3.88 15.67; F148 9.49 3.34 17.12; F155 7.61 4.87 16.85; H156 6.72 5.00 16.56", "the path's end": "Al111 6.37 3.62 13.52; Al119 7.97 1.52 13.86; O121 10.39 3.54 14.77; O124 6.06 5.10 14.93; O133 7.63 3.02 14.71; F134 8.70 5.85 14.63; Al141 8.92 3.53 15.85; F148 9.26 2.35 16.95; F155 7.97 4.73 16.62; H156 6.69 4.90 15.72"}, "notes_on_the_results": {"doubts": ["The path's start lies 0.42 eV above the adsorbed complex. No path up to it was converged, so a higher saddle may lie there.", "By the path's end, F134–Al141 parted too. The search didn't ask for that, and the energies include it."]}, "run_times": ["search for the step's paths with the learned potential PET-MAD and D3(BJ) (156 atoms): 2,199 s on 16 vCPUs (AMD EPYC).", "starts for a second search with the learned potential PET-MAD and D3(BJ) (156 atoms): 411 s on 8 vCPUs (AMD EPYC).", "searches for saddles and their ends with a learned potential, and not DFT (156 atoms): 70 s on one shared H100.", "single points on a second search's paths with the learned potential PET-MAD and D3(BJ) (156 atoms): 140 s on 4 vCPUs (AMD EPYC).", "r²SCAN+rVV10 relaxation in VASP, with the learned potential PET-MAD choosing the steps, 6 runs (154 to 156 atoms): 1,043 to 4,278 s each on 32 vCPUs (AMD EPYC, Intel Xeon).", "r²SCAN+rVV10 single point in VASP, after a rough start in RPBE, 9 runs (154 to 156 atoms): 250 to 652 s each on 32 vCPUs (AMD EPYC, Intel Xeon).", "r²SCAN+rVV10 relaxation of a molecule in VASP, with the learned potential PET-MAD choosing the steps (2 atoms): 112 s on 8 vCPUs (AMD EPYC).", "r²SCAN+rVV10 single point of a molecule in VASP, after a rough start in RPBE (2 atoms): 94 s on 8 vCPUs (AMD EPYC).", "r²SCAN+rVV10 search for saddles and their ends in VASP, with the learned potential PET-MAD choosing the steps (156 atoms): 12,436 s on 32 vCPUs (Intel Xeon).", "search for the lowest product with the learned potential PET-MAD and D3(BJ) (156 atoms): 396 s on 16 vCPUs (Intel Xeon).", "rev-vdW-DF2 single point in VASP, after a rough start in RPBE, 5 runs (154 to 156 atoms): 218 to 458 s each on 16 vCPUs (AMD EPYC, Intel Xeon).", "RPBE single point in VASP, after a rough start in RPBE, 5 runs (154 to 156 atoms): 200 to 431 s each on 16 vCPUs (AMD EPYC, Intel Xeon).", "HSE06-D3(BJ) single point in VASP, after a rough start in RPBE, 5 runs (154 to 156 atoms): 625 to 823 s each on 32 vCPUs (AMD EPYC, Intel Xeon).", "rev-vdW-DF2 single point of a molecule in VASP, after a rough start in RPBE (2 atoms): 34 s on 8 vCPUs (AMD EPYC).", "RPBE single point of a molecule in VASP, after a rough start in RPBE (2 atoms): 20 s on 8 vCPUs (AMD EPYC).", "HSE06-D3(BJ) single point of a molecule in VASP, after a rough start in RPBE (2 atoms): 30 s on 8 vCPUs (AMD EPYC).", "r²SCAN+rVV10 force constants by finite differences in VASP, 4 runs (154 to 156 atoms): 3,514 to 7,952 s each on 32 vCPUs (AMD EPYC, Intel Xeon).", "r²SCAN+rVV10 force constants by finite differences in VASP (2 atoms): 263 s on 8 vCPUs (AMD EPYC)."]}